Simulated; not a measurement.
{"step": "Al(acac)(CH3)* → Al(acac)* + CH3*", "abbreviations": {"acac": "acetylacetonate, C5H7O2"}, "face": "Mo(111)", "about": "Part of a network of reactions for the thermal atomic layer deposition of Mo on itself. The slab was cut from the crystal at rev-vdW-DF2's lattice (a = 3.149 Å), and is 9.7 Å thick, with its lowest 50% of atoms held. In rev-vdW-DF2 its surface energy is 8% above that of the lowest face that was tried, (110). In rev-vdW-DF2's tests of this slab with Cl, CO and an adatom, a finer k-mesh than the energies' moved an energy of adsorption by up to 0.03 eV (1.5%), a wider cell (where the site was the same) by 0.010 eV (0.6%), and more held layers by 0.06 eV (3.7%), where the percentages are of those energies' mean size.", "method": "Plane-wave PAW DFT in our DFT code. rev-vdW-DF2 made the structures and vibrations, from starts that learned potentials proposed, and r²SCAN+rVV10, optB88-vdW and RPBE are single points on those structures. optB88-vdW is close kin to rev-vdW-DF2, so their agreement shows little, and RPBE has no dispersion, so it binds large fragments too weakly. A star marks what is adsorbed. Each fragment is alone in its cell on a clean face, where a film that grows is crowded and rough. Energies are electronic, with no zero-point energy unless they say so. The slab is Mo84, with its lowest 42 atoms held, in a cell of 1.20 nm² by 27.5 Å, with a dipole correction. Its k-mesh is 2×2 shifted for structures and 3×3 shifted for energies, which are extrapolated from a Gaussian smearing of 0.2 eV. Each energy had a search for lower electronic states. rev-vdW-DF2's also tested for a magnet, and the other methods have spin only where it found one. Wavenumbers are with the slab held still, so by the reduced mass the stretch of a bond to one of its atoms is too low, by up to about half where that atom is much the lighter. Reactants and products are each at their lowest found, and apart, from runs that aren't among those timed here. Atoms count as bonded within 1.22 times the sum of their covalent radii plus 0.1 Å, and hollows of different stacking aren't told apart.", "search": "The learned potential PET-MAD began 18 scans and 40 guesses with the bonds half made, and refined the lowest, which it also tried at 24 other places. Another learned potential climbed from 32 copies of the lowest tops. DFT tried 3 of the lowest paths, and a lower one may exist. Moves between sites and conformers are taken to be faster than the step. One calculator jumped between all these structures, which is the likely cause of any warning on its trajectory's energy.", "known_errors": ["Against 15 barriers of small molecules on Ru, Rh, Ir and NiAl, derived from measurements (three are those of functionals that match molecular beams, one of them RPBE), the mean absolute error was 0.41 eV (46% of the mean size) in rev-vdW-DF2, 0.50 (55%) in r²SCAN+rVV10, 0.35 (39%) in optB88-vdW and 0.16 (18%) in RPBE. On average rev-vdW-DF2 put the 7 from the gas 0.56 eV (77%) too low, the 5 splittings on the surface 0.29 eV (31%) too low and the 3 recombinations 0.28 eV (22%) too high. In rev-vdW-DF2, 29 differences between them of over 0.2 eV (0.87 on average) were 58% off, and 86% had the right sign. So rev-vdW-DF2 missed our pass mark (0.2 eV and 25%, with differences under 50% off and 85% right in sign). RPBE met it. Trends between faces are barely tested. No measured case had a halogen, a precursor or a large ligand, or was on Mo or a silicide.", "In all 26 whole reactions that were checked against tabulated enthalpies (of metal halides, carbonyls and RuO₄), all four methods put the way from the gaseous precursor to the film too far uphill, by a mean 1.6 to 1.9 eV a molecule (47% to 57% of the mean size). Their spread doesn't show this error, and how it's shared among the steps is unknown.", "A random 162 steps were searched again on PET-MAD alone, about three times as hard and from another seed. In rev-vdW-DF2 its top was over 0.1 eV lower (about 14% of a typical barrier) in 24, and that much higher in 11. Only 10 of the lower ones were converged saddles that lead to the products, and those were at most 0.5 eV lower.", "As a test of the program alone, VASP made r²SCAN+rVV10 single points on the same structures for 1099 steps of smaller fragments without spin. Its barriers differed from our DFT code's by a mean 0.004 eV (0.6% of their mean size), and by at most 0.03."], "outcome": "The top is a saddle that was converged on DFT's forces, with a negative curvature along its mode. DFT relaxations from its two sides gave the structures before and after it. Those could stop at 0.05 eV/Å, so either may be a shelf and no true minimum.", "top_above_the_reactants_eV": {"rev-vdW-DF2": 0.63, "r²SCAN+rVV10": 0.7, "optB88-vdW": 0.67, "RPBE": 0.75, "range": "0.12 eV, 17% of their mean size (0.07 eV without RPBE)"}, "reaction_energy_eV": {"rev-vdW-DF2": 0.13, "r²SCAN+rVV10": 0.15, "optB88-vdW": 0.16, "RPBE": 0.2, "range": "0.07 eV, 44% of their mean size (0.03 eV without RPBE)", "signs": "agree"}, "rates": {"about": "By transition-state theory, at kT/h over the highest in free energy of the top and the two sides, with no tunnelling, diffusion or count of equivalent paths. Where two fragments meet, a constant is per site, and is to be multiplied by both coverages. The adsorbate's atoms vibrate harmonically on a rigid slab, with imaginary modes and those under 50 cm⁻¹ raised to that, which understates the entropy of what is loosely bound.", "°C": [200, 300, 400], "forward": {"rev-vdW-DF2_zero_point_change_to_the_top_eV": -0.06, "rev-vdW-DF2_prefactor_over_the_top_at_300_°C_per_s": "5.6e+12", "log10_rate_constant_per_s": {"rev-vdW-DF2": [6.7, 7.8, 8.6], "r²SCAN+rVV10": [6.0, 7.2, 8.1], "optB88-vdW": [6.3, 7.4, 8.2], "RPBE": [5.4, 6.7, 7.7], "range": [1.3, 1.1, 0.9], "range_without_RPBE": [0.7, 0.6, 0.5]}}, "backward": {"rev-vdW-DF2_zero_point_change_to_the_top_eV": -0.02, "rev-vdW-DF2_prefactor_over_the_top_at_300_°C_per_s": "4.9e+12", "log10_rate_constant_per_s": {"rev-vdW-DF2": [7.6, 8.5, 9.2], "r²SCAN+rVV10": [7.1, 8.1, 8.8], "optB88-vdW": [7.5, 8.4, 9.1], "RPBE": [7.0, 8.0, 8.8], "range": [0.6, 0.5, 0.4], "range_without_RPBE": [0.5, 0.4, 0.4]}}}, "in_rev-vdW-DF2": {"apart": {"Al(acac)(CH3)*": "Al to 6 Mo; C to 1 Mo (×2); C to 2 Mo (×2); O to 1 Mo (×2)", "Al(acac)*": "Al to 6 Mo; C to 2 Mo (×2); O to 1 Mo (×2); C to 1 Mo", "CH3*": "C to 3 Mo"}, "along_the_path": {"before": {"eV_against_the_top_on_the_structures_mesh": -0.62, "parting_Al1–C2_Å": 2.11, "bonded": "Al to 6 Mo; C to 1 Mo (×2); C to 2 Mo (×2); O to 1 Mo (×2)"}, "top": {"eV_against_the_top_on_the_structures_mesh": 0.0, "parting_Al1–C2_Å": 3.07, "bonded": "Al to 7 Mo; C to 2 Mo (×3); O to 1 Mo (×2); C to 1 Mo"}, "after": {"eV_against_the_top_on_the_structures_mesh": -0.38, "parting_Al1–C2_Å": 3.29, "bonded": "Al to 6 Mo; C to 3 Mo; H to 1 Mo; C to 2 Mo (×2); O to 1 Mo (×2); C to 1 Mo"}}, "at_the_top": {"bonds_to_the_slab_Å": {"Al1–Mo(s)": [2.67, 2.72, 2.78, 2.9, 3.06, 3.24, 3.32], "C2–Mo(s)": [2.38, 2.41], "C10–Mo(s)": [2.28, 2.46], "O11–Mo(s)": [2.18], "C12–Mo(s)": [2.46, 2.54], "C14–Mo(s)": [2.2], "O19–Mo(s)": [2.26]}, "own_bonds_Å": {"C6–C10": 1.52, "Al1–O11": 1.86, "C10–O11": 1.44, "C10–C12": 1.5, "C12–C14": 1.44, "C14–C15": 1.5, "Al1–O19": 1.86, "C14–O19": 1.38}, "bader_charge_e": -1.14, "bader_charges_e": {"Al1": 1.47, "C2": -0.5, "C6": 0.03, "C10": 0.16, "O11": -1.24, "C12": -0.23, "C14": 0.37, "C15": 0.04, "O19": -1.26}, "work_function_eV": {"clean": 4.27, "with_it": 3.84}, "d_band_centre_of_the_bonded_atoms_when_clean_eV": -0.17, "largest_move_of_a_slab_atom_Å": 0.24, "wavenumbers_cm-1": "190i 92 109 113 132 155 156 184 204 216 231 249 254 273 324 326 346 362 391 418 439 488 576 590 603 660 735 801 873 914 981 1001 1011 1048 1119 1120 1169 1248 1314 1345 1352 1368 1379 1396 1410 1416 1431 2588 2849 2880 2886 2906 2925 2945 2963 2985 3026", "structure_Å": "Al1 0.00 0.00 1.16; C2 -2.82 1.18 1.51; H3 -3.34 0.17 1.51; H4 -3.58 1.98 1.63; H5 -2.28 1.10 2.48; C6 -0.69 -3.79 2.57; H7 -1.78 -3.92 2.42; H8 -0.52 -3.55 3.64; H9 -0.22 -4.75 2.33; C10 -0.14 -2.68 1.69; O11 -0.86 -1.45 1.94; C12 1.36 -2.58 1.73; H13 1.85 -3.54 1.95; C14 2.11 -1.48 2.27; C15 3.22 -1.63 3.27; H16 3.76 -2.57 3.11; H17 3.93 -0.79 3.18; H18 2.81 -1.63 4.29; O19 1.56 -0.22 2.15; Mo(s) -0.15 -0.30 -1.54; Mo(s) 1.51 1.66 -0.67; Mo(s) -2.68 0.20 -0.65; Mo(s) 0.68 -2.71 -0.63; Mo(s) -1.14 2.15 0.08; Mo(s) 2.45 -0.89 0.19; Mo(s) -1.76 -2.28 0.13"}}, "run_times": ["a search for a fragment's poses with the learned potential PET-MAD (103 atoms): 902 s on 16 vCPUs (AMD EPYC).", "a search for a step's saddles with the learned potential PET-MAD (103 atoms): 2,044 s on 16 vCPUs (AMD EPYC).", "rev-vdW-DF2 search for a saddle and its ends in our DFT code, with the learned potential PET-MAD choosing the steps, 2 runs (103 atoms): 240 to 1,921 s each on 16 vCPUs (AMD EPYC, Intel Xeon).", "rev-vdW-DF2 relaxation of a slab in our DFT code (84 atoms): 71 s on 16 vCPUs (Intel Xeon).", "rev-vdW-DF2 single point on a slab in our DFT code, with a search for lower electronic states, 3 runs (84 to 103 atoms): 73 to 672 s each on 16 vCPUs (AMD EPYC, Intel Xeon).", "r²SCAN+rVV10 single point on a slab in our DFT code, with a search for lower electronic states, 2 runs (84 to 103 atoms): 220 to 321 s each on 16 vCPUs (AMD EPYC).", "optB88-vdW single point on a slab in our DFT code, with a search for lower electronic states, 2 runs (84 to 103 atoms): 70 to 176 s each on 16 vCPUs (AMD EPYC).", "RPBE single point on a slab in our DFT code, with a search for lower electronic states, 2 runs (84 to 103 atoms): 80 to 99 s each on 16 vCPUs (AMD EPYC).", "searches for saddles and their ends with a learned potential, and not DFT (103 atoms): 16 s on one shared H100.", "rev-vdW-DF2 force constants of an adsorbate by finite differences in our DFT code, 4 runs (103 atoms): 570 to 2,254 s each on 16 vCPUs (AMD EPYC, Intel Xeon)."]}